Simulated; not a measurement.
{"formula": "Bi3SbO7", "space_group": "P-1", "property": "elastic stiffness", "method": {"name": "r²SCAN, from the stresses under strains of about 1% with the atoms relaxed, at 0 K", "program": "dft", "known_error": "In our tests of r²SCAN on semiconductors and insulators without moments, the bulk modulus was typically 6% from the measured one (167 crystals), and the shear modulus 4%, mostly too high (57)."}, "notes": ["The constants are the independent ones, in Voigt's notation, with x along a and y in the plane of a and b.", "The first three moduli are a polycrystal's, as Hill's means of Reuss's and Voigt's bounds, and they give the sound speeds and the Debye temperature. The hydrostatic bulk modulus is a single crystal's, in the limit of zero pressure. The minimum conductivity is Cahill's estimate of what vibrations alone would carry in the same solid fully disordered, at high temperature, and isn't the crystal's.", "An elastically stable crystal can still have unstable vibrations.", "The values leave out spin–orbit coupling.", "The remaining notes are on the crystal's structure and ground state.", "With spin–orbit coupling a gap in r²SCAN is usually too narrow, so it needn't be nearer the real one than the gap without."], "structure": {"cell": {"a": 6.643, "b": 7.032, "c": 7.62, "alpha": 73.5, "beta": 89.24, "gamma": 75.84}, "sites": [["Bi", "2i", 0.2611, 0.543, 0.3678], ["Bi", "2i", 0.2647, 0.4962, 0.8777], ["Bi", "2i", 0.4883, 0.009, 0.2557], ["Sb", "1a", 0, 0, 0], ["Sb", "1b", 0, 0, 0.5], ["O", "2i", 0.0942, 0.9279, 0.2687], ["O", "2i", 0.1118, 0.7026, 0.6189], ["O", "2i", 0.1141, 0.7017, 0.0355], ["O", "2i", 0.2738, 0.0576, 0.524], ["O", "2i", 0.2741, 0.0499, 0.9424], ["O", "2i", 0.4703, 0.3775, 0.1839], ["O", "2i", 0.4722, 0.3381, 0.6371]], "relaxed_in": "r²SCAN", "starting_structure": "a measured one from the Crystallography Open Database"}, "values": {"bulk_modulus_GPa": 83.4, "shear_modulus_GPa": 45.4, "young_modulus_GPa": 115, "poisson_ratio": 0.27, "elastically_stable": true, "elastic_constants_GPa": {"C11": 155, "C12": 43.5, "C13": 57.7, "C22": 109, "C23": 70.9, "C33": 213, "C44": 50.9, "C55": 62.4, "C66": 39.1, "C14": 5.5, "C15": 0.4, "C16": -14.3, "C24": 1.6, "C25": -10.4, "C26": -17.0, "C34": 24.8, "C35": 11.1, "C36": -14.0, "C45": -21.2, "C46": -1.3, "C56": 7.3}, "density_g_per_cm3": 8.65, "hydrostatic_bulk_modulus_GPa": 75.6, "bulk_modulus_bounds_GPa": [75.6, 91.1], "shear_modulus_bounds_GPa": [40.1, 50.7], "universal_anisotropy_index": 1.5, "bulk_over_shear_modulus": 1.83, "young_moduli_along_x_y_z_GPa": [131, 72.7, 136], "linear_compressibilities_along_x_y_z_per_TPa": [4.36, 7.22, 1.65], "longitudinal_sound_speed_km_per_s": 4.08, "transverse_sound_speed_km_per_s": 2.29, "mean_sound_speed_km_per_s": 2.55, "debye_temperature_K": 308, "minimum_lattice_thermal_conductivity_W_per_m_K": 0.79}, "ground_state": {"method": "r²SCAN", "program": "dft", "energy_above_hull_meV_per_atom": 0, "magnetic_order": "none"}, "notes_on_the_results": {"notes": ["The remaining notes are on the crystal's structure and ground state.", "Without spin–orbit coupling, a wide gap in r²SCAN of an oxide of Bi is typically within about 10% of the measured edge of absorption."]}, "run_times": {"this_property": ["r²SCAN relaxation in a fixed cell for the elastic constants, 8 runs (22 atoms, 60 k-points): from 20 s to 51 s (both of those: 7 steps) on 16 vCPUs, summing to 4.6 min.", "r²SCAN relaxation in a fixed cell for the elastic constants, 4 runs (22 atoms, 60 k-points): from 4 s (6 steps) to 4 s (7 steps) on one H100 GPU, summing to 16 s.", "r²SCAN relaxation in a fixed cell for the elastic constants (22 atoms, 60 k-points, 4 steps): 66 s on 4 vCPUs (Intel Xeon 6975P-C).", "Together these used 78 vCPU-minutes and 16 s of an H100."]}}